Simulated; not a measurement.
{"formula": "CaZr4(PO4)6", "space_group": "R-3", "property": "Seebeck coefficient against doping and temperature", "of": {"carriers": "holes"}, "method": {"name": "Boltzmann equation at a constant relaxation time, on r²SCAN's bands with spin–orbit coupling", "program": "The DFT code and BoltzTraP2 26.3.1", "known_error": "In our only tests with gaps over 1 eV in r²SCAN, on three oxides and TiCoSb, whose gaps reach 2.2 eV, it fell short of all 14 measured coefficients, typically by a third."}, "notes": ["BoltzTraP2 interpolated the bands from 24 k-points that symmetry leaves distinct, and misses further points near the edges by about 4 meV.", "Each mass is that of one parabolic band with as many holes and the same conductivity or Seebeck coefficient.", "The values without an axis are for grains of all orientations side by side.", "While one sign of carrier conducts, the coefficient depends on how the relaxation time changes with energy, and not on its length. The second set of values has scattering in proportion to the density of states, which in doped crystals missed measurements by more, nearly always falling short, and sometimes had the wrong sign.", "Doping only moves the Fermi level in the static crystal's bands, which is crude at 10²¹ per cm³. Phonon drag and polarons are left out, and whether the crystal can be so doped or so heated isn't calculated.", "The remaining notes are on the crystal's structure and ground state.", "The gap in r²SCAN is typically 20 to 30% too narrow, by our tests."], "caution": "Some of these results are doubtful; see the notes after them.", "structure": {"cell": {"a": 8.857, "c": 22.641}, "sites": [["Ca", "3a", 0, 0, 0], ["Zr", "6c", 0, 0, 0.1485], ["Zr", "6c", 0, 0, 0.3613], ["P", "18f", 0.0109, 0.293, 0.7469], ["O", "18f", 0.0086, 0.1964, 0.8036], ["O", "18f", 0.0131, 0.8302, 0.917], ["O", "18f", 0.0406, 0.2132, 0.4096], ["O", "18f", 0.042, 0.2088, 0.6932]], "relaxed_in": "r²SCAN", "starting_structure": "a calculated one from the Materials Project"}, "values": {"net_doping_per_cm3": [1e+18, 1e+19, 1e+20, 1e+21], "seebeck_coefficient_microvolt_per_K": {"300 K": [660, 462, 265, 87], "600 K": [753, 555, 357, 165], "900 K": [800, 602, 403, 208]}, "seebeck_coefficient_with_scattering_by_density_of_states_microvolt_per_K": {"300 K": [617, 418, 221, 26], "600 K": [710, 512, 314, 118], "900 K": [761, 563, 364, 168]}, "seebeck_coefficient_by_axis_microvolt_per_K": {"a": {"300 K": [654, 455, 258, 74], "600 K": [743, 545, 347, 153], "900 K": [790, 592, 394, 198]}, "c": {"300 K": [805, 607, 414, 224], "600 K": [840, 642, 443, 240], "900 K": [856, 657, 459, 258]}}, "conductivity_over_relaxation_time_1e18_per_ohm_m_s": {"300 K": [0.0045, 0.045, 0.42, 2.5], "600 K": [0.0016, 0.016, 0.16, 1.3], "900 K": [0.00098, 0.0098, 0.096, 0.84]}, "conductivity_over_relaxation_time_by_axis_1e18_per_ohm_m_s": {"a": {"300 K": [0.0065, 0.064, 0.6, 3.4], "600 K": [0.0022, 0.022, 0.21, 1.6], "900 K": [0.0013, 0.012, 0.12, 1.1]}, "c": {"300 K": [0.00055, 0.0055, 0.055, 0.62], "600 K": [0.00052, 0.0052, 0.052, 0.51], "900 K": [0.00043, 0.0043, 0.043, 0.42]}}, "fermi_level_below_the_valence_band_top_eV": {"300 K": [-0.15, -0.09, -0.03, 0.04], "600 K": [-0.38, -0.26, -0.14, -0.01], "900 K": [-0.62, -0.44, -0.26, -0.07]}, "conductivity_mass_in_electron_masses": {"300 K": [6.3, 6.3, 6.7, 11], "600 K": [17, 17, 18, 22], "900 K": [29, 29, 29, 33]}, "seebeck_mass_in_electron_masses": {"300 K": [3.6, 3.6, 3.6, 3.0], "600 K": [3.7, 3.7, 3.7, 3.5], "900 K": [3.6, 3.6, 3.6, 3.4]}, "highest_power_factor_over_relaxation_time_1e10_W_per_m_K2_s": {"300 K": 3.4, "600 K": 3.6, "900 K": 3.6}, "doping_at_that_power_factor_per_cm3": {"300 K": 2e+20, "600 K": 7e+20, "900 K": 1e+21}, "seebeck_coefficient_at_that_power_factor_microvolt_per_K": {"300 K": 192, "600 K": 196, "900 K": 208}, "gap_of_these_bands_eV": 4.98}, "ground_state": {"method": "r²SCAN", "program": "dft", "energy_above_hull_meV_per_atom": 0, "magnetic_order": "none"}, "notes_on_the_results": {"notes": ["The holes are so heavy that they may hop rather than move in bands, which the calculation assumes.", "The bands have a gap of 4.98 eV, against a gap of 4.98 eV without spin–orbit coupling.", "Within 0.3 eV of their top, the valence bands have maxima at Γ (one valley), at a point near k = (0.13, 0.13, 0) (one valley, 0.09 eV lower), at Γ (one valley, 0.11 eV lower), at Γ (one valley, 0.22 eV lower) and further off at other points. Here k is in the reciprocal axes of the conventional cell. Valleys with a barrier of under 15 meV between them count as one.", "The highest power factor is sought among the dopings of 10¹⁷ to 10²¹ per cm³ that give the coefficient the carriers' own sign, and leave the Fermi level within 0.5 eV of the gap. At 900 K it is still rising at one of those limits."]}, "run_times": {"this_property": ["r²SCAN+SOC single point with band energies, 2 runs (35 atoms, 25 k-points): 30 s (bands at 18 k-points) and 46 s (bands at 34 k-points) on 16 vCPUs (AMD EPYC).", "BoltzTraP2, band interpolation and Boltzmann transport (35 atoms, 29 bands, 24 irreducible k-points): 4 s on 4 vCPUs (AMD EPYC).", "BoltzTraP2, band interpolation and search for valleys (35 atoms, 29 bands, 24 irreducible k-points): 3 s on 4 vCPUs (AMD EPYC).", "Together these used 21 vCPU-minutes."]}}